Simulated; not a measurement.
{"formula": "Mn5Ga2B2", "space_group": "Cmce", "property": "orbital make-up of the electronic states", "method": {"name": "r²SCAN, with Löwdin's projections of the states", "program": "our DFT code", "known_error": "In our tests on 61 crystals, our DFT code and VASP agreed within 0.05 eV on a centre and 1 point on a share nine times in ten, but another choice of orbitals often changes a share by 10 to 60% of itself, and typically moves a centre by 0.1 eV, or by 0.3 for an early metal's d and 0.7 for a metal's p."}, "notes": ["Our DFT code projects the states on free atoms' orbitals, made orthogonal by Löwdin's method, and our own script averages over energy, so counts and shares are approximate.", "A shell's centre is the mean energy of the middle 80% of its filled states, over all its element's atoms, and its marks are the means around their 10% and 90% points. Its count includes its share of the bonds, so a formally empty shell has one too.", "Energies are from the Fermi level, and states are counted down to −12 eV, or −17 for Ga 4s, Ga 4p and B 2p. A shell may have gaps between its marks, so its centre is a mean and needn't be a level. Weight in a distant band can pull a mark far out, and the centre too.", "Densities of states are of both spins, and are converged to about 5%, except beside narrow peaks and in dips. Those at the Fermi level are averaged over about 0.1 eV, so beside a steep edge they take in its tail.", "The rest of the states lies in shells that aren't named, such as most elements' outer s, or in no orbital, as between the atoms. Most metals' empty p shells aren't projected on, so their neighbours' counts and shares take in part of that weight.", "The remaining notes are on the crystal's structure and ground state.", "r²SCAN can give a metal moments that are too large, or that the real one lacks, and can choose the wrong order."], "values": {"filled_shells": {"Mn 3d": {"electrons_per_atom": 5.7, "centre_eV": -2.71, "lower_mark_eV": -5.1, "upper_mark_eV": -0.9}, "Ga 4s": {"electrons_per_atom": 1.2, "centre_eV": -7.0, "lower_mark_eV": -9.9, "upper_mark_eV": -2.5}, "Ga 4p": {"electrons_per_atom": 2.4, "centre_eV": -3.8, "lower_mark_eV": -8.2, "upper_mark_eV": -1.0}, "B 2p": {"electrons_per_atom": 2.8, "centre_eV": -4.59, "lower_mark_eV": -8.1, "upper_mark_eV": -1.5}}, "states_at_the_fermi_level_per_eV_per_atom": 0.32, "mean_states_per_eV_per_atom_in_ranges_from_the_fermi_level": {"−1.5 to 0 eV": 0.59, "−0.3 to 0 eV": 0.33, "0 to 0.3 eV": 0.49, "0 to 1.5 eV": 0.64}, "shares_at_the_fermi_level_percent": {"Mn 3d": 76, "Ga 4p": 10, "B 2p": 6, "Ga 4s": 2, "the rest": 6}, "states_at_the_fermi_level_per_eV_per_atom_of_its_element": {"Mn 3d": 0.44, "Ga 4s": 0.026, "Ga 4p": 0.14, "B 2p": 0.09}}, "structure": {"cell": {"a": 13.478, "b": 5.558, "c": 5.52}, "sites": [["Mn", "4a", 0, 0, 0], ["Mn", "16g", 0.1073, 0.1759, 0.3193], ["Ga", "8d", 0.2321, 0, 0], ["B", "8f", 0, 0.1141, 0.6164]], "relaxed_in": "r²SCAN", "starting_structure": "a calculated one from the Alexandria database"}, "ground_state": {"method": "r²SCAN", "program": "our DFT code", "energy_above_hull_meV_per_atom": 91, "magnetic_order": "antiferromagnetic"}, "notes_on_the_results": {"notes": ["Within 1.5 eV of the Fermi level the density of states, per eV and atom and averaged over about 0.1 eV, is highest (0.88) at the lower end of that range. Within 1.5 eV of the Fermi level it is lowest (0.30) at −0.05 eV."]}, "run_times": {"this_property": ["Our DFT code, r²SCAN single point with density of states (36 atoms, 147 k-points, 720-point k-mesh for the density of states, spin-polarised): 10 min on 16 vCPUs (AMD EPYC)."]}}